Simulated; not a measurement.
{"property": "binding of a point defect to a dislocation", "host": "GaAs", "host_structure": "zinc-blende", "dislocation": "30° Shockley partial", "burgers_vector": "1/6⟨112⟩, 2.31 Å long", "line": "⟨110⟩", "glide_plane": "{111}", "core": "As core", "form": "glide set, with its core atoms paired along the line", "defect": "Zn in place of Ga", "series": ["Substitutes for Ga, and its vacancy, at the 30° Shockley partial (As core) in GaAs, by defect", "Zn in place of Ga at the dislocations of GaAs, by dislocation"], "definition": "The defect's energy in the perfect crystal less that at its best place found at the core, each over the same cell without it, so that a positive value means attraction. The defect is defined by the atoms added and removed, and may take any shape. The main value has the Fermi level at the middle of each method's own gap, and on each side the charge that HSE06 makes stable there, among those found. The cores' own bands keep their filling.", "cell": "A periodic cell of 576 atoms, 16.0 Å long along the line, has two straight dislocations of opposite sign, joined by a ribbon of intrinsic stacking fault. Each lies 19 Å from the nearest other, and the cell was strained to cancel its mean stress, except along the line. The two cores are chemically unlike, and can carry opposite charges, which shifts each one's electrostatic potential. One dislocation takes the defect.", "method": "Plane-wave PAW DFT in our DFT code, at 0 K, with no vibrations or spin–orbit coupling. Every run has a cutoff of 330 eV (the middle of its fade, and below the program's default for many elements), with our DFT code's larger frozen core for As, and Gaussian smearing of 0.01 eV. r²SCAN relaxed the structures, at its own lattice. The values in HSE06 and a dielectric-dependent r²SCAN hybrid (8.6% exact exchange, which is 1/ε∞ in r²SCAN) are single points on those. Each supercell's energy follows our DFT code's search for lower electronic states, magnetic ones included. The reference is a perfect supercell of 576 atoms with the same length along the line. Forces are under 0.02 eV/Å, at the k-point (¼, ¼, ¼). Charged cells have Kumagai and Oba's correction, with r²SCAN's static permittivity (a mean of 13.7), and the two cells are aligned by the potential at the atoms farthest from the cores. A charge counts only where our own test finds its carriers bound to the defect, and not spread through the cell or along a core. A carrier that only a hybrid's own relaxation would trap is missed.", "search": "At the core the learned potential PET-MAD made 67 relaxations, from unlike sites and from random leaps. At each charge of the main search another learned potential relaxed 47 starts. DFT relaxed 19 structures: the lowest of those and some sites picked for their strain or bonding, and at other charges its own lowest and some with a bond opened. The perfect crystal was searched likewise, with 3 in DFT.", "known_errors": "This kind of calculation missed its small check against measurements. In Si, r²SCAN binds neutral O 44% and neutral B 90% more strongly than measured, and neutral Au 53% more weakly, though measurements average over sites. A weaker check of sites, mostly against images of nitride alloys, passed with 9 of 10: in eight cases in GaN, AlN and diamond (four from one experiment) r²SCAN puts the solute on the observed side of the core, as its size alone would, and in GaN it picks the dislocation that gathers more Al, but not the one that gathers more Mg. Binding energies in other hosts, and the charge levels, are unchecked. In 15 repeats, a cell with 1.8 times the atoms changed r²SCAN's binding by 0.025 eV (3%) on average, and by up to 0.08 eV (20%) for a charged dopant in GaAs. In 5, a longer line changed it by 0.016 eV (1%) on average. In 29 random cases, two searches from different seeds, one twice as wide and neither with exchanges of atoms, gave main values within 0.05 eV in 25. For a vacancy and an interstitial in SiC they differed by 0.6 and 0.7 eV (19 and 66%). In 6 cases the energy at some charge differed by over 0.1 eV, so the other charges and the levels are less sure. On 67 bindings in 14 semiconductors, r²SCAN in VASP differed by 0.024 eV (2%) on average, and at most by 0.18 eV (43%), for Cu in InP. That leaves out five in which VASP ended in another spin state, and those in which it gave no value. In 58 tests of r²SCAN, PBEsol and RPBE on small cells, these settings gave forces within 0.5% of those at 600 eV with the default cores.", "doubts": ["A charged defect's binding here includes the electrostatic potential of a charged line, which depends on the distance to the other core, and in a real crystal on its screening."], "charge": {"at_the_core": -1, "in_the_perfect_crystal": -1}, "binding_energy_eV": {"r²SCAN": 0.35, "HSE06": 0.38, "dielectric-dependent r²SCAN hybrid": 0.37}, "agreement": "All find attraction. They span 0.03 eV, or 8% of their mean size.", "by_charge": {"+1": {"r²SCAN at the core": "leaves holes in a band", "r²SCAN in the perfect crystal": "leaves holes in a band"}, "0": {"r²SCAN at the core": "leaves holes in a band", "r²SCAN in the perfect crystal": "leaves holes in a band"}, "−1": {"r²SCAN at the core": "4 As at 2.45–2.52 Å, 0.0 μB", "r²SCAN in the perfect crystal": "4 As at 2.43–2.44 Å, 0.0 μB", "binding_eV": {"r²SCAN": 0.35, "HSE06": 0.38}}, "−2": {"r²SCAN at the core": "4 As at 2.45–2.52 Å, 1.0 μB, but not stable while the clean core is neutral, so the core itself may hold these carriers", "r²SCAN in the perfect crystal": "not calculated"}, "−3": {"r²SCAN at the core": "4 As at 2.45–2.52 Å, 0.0 μB, but not stable while the clean core is neutral, so the core itself may hold these carriers", "r²SCAN in the perfect crystal": "not calculated"}}, "charge_levels": {"about": "Transitions between the charges that count, in eV above the perfect crystal's valence edge, so with no shallow, hydrogen-like ones. HSE06 has only the charges that r²SCAN makes stable in or near its gap, at the core or in the crystal. The core's are given only within the window in which the clean core stays neutral, as judged by the clean array's bands and by opening a bond to trap two carriers.", "r²SCAN": {"crystal's_gap": 0.96, "in_the_perfect_crystal": "none found", "window": [0.1, 0.65], "at_the_core": "none found", "binding_eV_with_the_Fermi_level_at_the_window's_ends": [0.35, 0.35]}, "HSE06": {"crystal's_gap": 1.36, "in_the_perfect_crystal": "none found", "window": [0.12, 0.93], "at_the_core": "none found", "binding_eV_with_the_Fermi_level_at_the_window's_ends": [0.38, 0.38]}}, "by_place": {"about": "r²SCAN's binding at each unlike place that it relaxed, with the charge −1 there and in the perfect crystal. It leaves out 1 where the defect didn't hold that charge or the other dislocation changed, which may be lower.", "columns": ["x from the core's middle (Å)", "y", "the clean site's volume (% over the crystal's)", "nearest atoms", "binding (eV)"], "rows": [[1.8, 0.0, 8.4, "4 As at 2.45–2.52 Å", 0.35], [-2.3, 0.0, 8.0, "4 As at 2.46–2.51 Å", 0.34], [0.4, 3.2, 5.7, "4 As at 2.41–2.53 Å", 0.28], [2.0, 0.0, -0.6, "4 As at 2.42–2.45 Å", 0.19], [-8.3, -9.8, 0.0, "4 As at 2.43–2.44 Å", 0.02, "between the dislocations"], [1.0, -6.7, -2.8, "4 As at 2.40–2.42 Å", 0.01]]}, "structures_in_r²SCAN": {"about": "Of the main states. Atoms are given in Å from the guest, with z along the line, and at the core y normal to {111}. The crystal's nearest neighbours are 2.45 Å apart. A Löwdin charge depends on its basis, and suits only a comparison of the two places.", "clean_core": {"period_ang": 8.02, "in_8.02_ang_of_line": {"rings_of_3_4_5_or_7_atoms": {"5": 3}, "atoms_without_their_four_usual_neighbours": {"As bonded to 1 As and 3 Ga": 2}}, "shortest_and_longest_bonds_ang": {"Ga–As": [2.4, 2.56], "As–As": [2.53, 2.53]}, "least_and_greatest_bond_angle_deg": [91, 124]}, "at_the_core": {"ang_from_the_core's_middle": 1.8, "side": "level with its middle", "clean_site's_Voronoi_volume_percent_over_the_crystal's": 8.4, "clean_site's_neighbours": {"As": 4}, "electron's_potential_energy_at_the_clean_site_over_the_far_atoms'_eV": -0.31, "nearest_atoms": "4 As at 2.45–2.52 Å", "ang_off_its_site": 0.02, "host_atoms_that_moved_over_0.3_bonds": 0, "Lowdin_charge_e": 1.24, "moment_added_to_the_cell_muB": 0.0, "charge_correction_eV": 0.06, "atoms": ["Zn 0.00 0.00 0.00", "As 1.33 -0.85 1.87", "As -0.25 2.38 -0.58", "As 1.12 -0.80 -2.05", "As -2.08 -0.97 1.02", "Ga -1.45 3.21 1.33", "Ga 0.16 -0.01 3.81", "Ga 2.06 3.26 -0.46", "Ga -2.10 -3.35 0.39", "Ga 3.56 0.00 1.82", "Ga 1.33 -3.23 -1.97", "Ga 3.42 0.01 -2.19", "Ga 1.38 -3.28 2.06", "Ga 0.19 0.00 -4.18", "As -0.19 2.41 3.42", "As -2.04 -1.01 3.54", "Ga -4.25 0.02 0.71", "Ga -1.42 3.22 -2.63", "As 3.31 2.45 1.57"]}, "in_the_perfect_crystal": {"nearest_atoms": "4 As at 2.43–2.44 Å", "ang_off_its_site": 0.0, "host_atoms_that_moved_over_0.3_bonds": 0, "Lowdin_charge_e": 1.26, "moment_added_to_the_cell_muB": 0.0, "charge_correction_eV": 0.06, "atoms": ["Zn 0.00 0.00 0.00", "As 1.15 -0.81 1.99", "As 1.15 -0.81 -1.99", "As 0.00 2.44 0.00", "As -2.30 -0.81 0.00", "Ga 0.02 -0.02 3.99", "Ga 3.44 -0.02 2.01", "Ga 1.16 -3.24 2.01", "Ga -1.14 3.28 1.97", "Ga 2.28 3.28 0.00", "Ga -3.47 -0.02 1.97", "Ga -2.33 -3.24 0.00", "Ga 1.16 -3.24 -2.02", "Ga 3.44 -0.02 -2.02", "Ga 0.02 -0.02 -3.99", "Ga -1.14 3.27 -1.98", "Ga -3.47 -0.02 -1.98"]}}, "run_times": ["r²SCAN relaxation of the host alone in the dipole's cell, with a search for lower electronic states, in our DFT code (576 atoms): 48 s on one H200.", "a search of a defect's sites and shapes, with the learned potential PET-MAD, 2 runs (576 atoms): 103 to 215 s each on 16 vCPUs (AMD EPYC, Intel Xeon).", "r²SCAN relaxation of the defect in the dipole's cell, with a search for lower electronic states, in our DFT code, 9 runs (576 atoms): 43 to 200 s each on one H200.", "r²SCAN relaxation of the defect in the dipole's cell, with a search for lower electronic states, in our DFT code, 10 runs (576 atoms): 48 to 96 s each on one H100.", "relaxations with a learned potential, and not DFT, 8 runs (576 atoms): 4 to 12 s each on one shared H100.", "r²SCAN relaxation of the host after the guest has left, in the dipole's cell, with a search for lower electronic states, in our DFT code (576 atoms): 44 s on one H200.", "HSE06 single point of the defect in the dipole's cell, with a search for lower electronic states, in our DFT code, 2 runs (576 atoms): 97 s each on one H100.", "HSE06 single point of the host alone in the dipole's cell, with a search for lower electronic states, in our DFT code (576 atoms): 93 s on one H100.", "HSE06 single point of the defect in the dipole's cell, with a search for lower electronic states, in our DFT code (576 atoms): 88 s on one H200.", "r²SCAN relaxation of carriers that the clean core traps, in the dipole's cell, with a search for lower electronic states, in our DFT code (576 atoms): 52 s on one H200.", "r²SCAN relaxation of carriers that the clean core traps, in the dipole's cell, with a search for lower electronic states, in our DFT code (576 atoms): 54 s on one H100.", "HSE06 single point of carriers that the clean core traps, in the dipole's cell, with a search for lower electronic states, in our DFT code (576 atoms): 89 s on one H200.", "dielectric-dependent r²SCAN hybrid single point of the defect in the dipole's cell, with a search for lower electronic states, in our DFT code (576 atoms): 114 s on one H200.", "dielectric-dependent r²SCAN hybrid single point of the host alone in the dipole's cell, with a search for lower electronic states, in our DFT code (576 atoms): 113 s on one H200.", "r²SCAN relaxation of the host alone in the perfect supercell, with a search for lower electronic states, in our DFT code (576 atoms): 41 s on one H100.", "r²SCAN relaxation of the defect in the perfect supercell, with a search for lower electronic states, in our DFT code (576 atoms): 45 s on one H100.", "r²SCAN relaxation of the defect in the perfect supercell, with a search for lower electronic states, in our DFT code, 2 runs (576 atoms): 52 to 81 s each on one H200.", "HSE06 single point of the defect in the perfect supercell, with a search for lower electronic states, in our DFT code (576 atoms): 96 s on one H100.", "HSE06 single point of the host alone in the perfect supercell, with a search for lower electronic states, in our DFT code (576 atoms): 87 s on one H200.", "dielectric-dependent r²SCAN hybrid single point of the defect in the perfect supercell, with a search for lower electronic states, in our DFT code (576 atoms): 112 s on one H200.", "dielectric-dependent r²SCAN hybrid single point of the host alone in the perfect supercell, with a search for lower electronic states, in our DFT code (576 atoms): 114 s on one H200."]}